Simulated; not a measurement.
{"formula": "Zn2GeSiN4", "space_group": "I-42m", "property": "infrared spectrum", "method": {"name": "r²SCAN, from the harmonic vibrations at Γ and the Born charges", "program": "dft", "known_error": "In our tests of r²SCAN on 200 measured infrared and Raman lines of 41 crystals, half of the frequencies were within 1.6% and nine in ten within 7%, soft ones worst, but no intensity was compared with a measurement."}, "notes": ["By symmetry, the optical modes are 2A1 + 2B1, seen in Raman spectra alone; 4B2 + 6E, seen in both Raman and infrared spectra; and A2, seen in neither.", "Only a few kinds of bond are examined in naming a mode's motion, so it may also stretch others.", "The lines are at their harmonic, transverse frequencies. Stability away from Γ wasn't calculated. Intensities are areas, averaged over directions and for a mole of the formula as it's written. A relative one has the largest as 100, and is null where symmetry forbids the line. Brackets give the direction of the field that is absorbed. Only the main shares of the kinetic energy are given.", "The remaining notes are on the crystal's structure and ground state.", "The gap in r²SCAN is typically 20 to 30% too narrow, by our tests."], "caution": "The crystal's structure or ground state is in some doubt; see the notes after the results.", "structure": {"cell": {"a": 4.309, "c": 9.227}, "sites": [["Zn", "4d", 0, 0.5, 0.25], ["Ge", "2a", 0, 0, 0], ["Si", "2b", 0, 0, 0.5], ["N", "8i", 0.2383, 0.2383, 0.3919]], "relaxed_in": "r²SCAN", "starting_structure": "a calculated one from the Alexandria database"}, "values": {"infrared_active_lines": 10, "strongest_line_cm-1": 755, "its_intensity_km_per_mol": 2600, "total_intensity_km_per_mol": 7350, "highest_polar_longitudinal_frequency_cm-1": 882, "lines": [{"frequency_cm-1": 186, "symmetry": "E (⊥ c)", "relative_intensity": 0, "raman_active": true, "kinetic_energy": "Zn 51%, Ge 36%"}, {"frequency_cm-1": 199, "symmetry": "B1", "relative_intensity": null, "raman_active": true, "kinetic_energy": "Zn 97%"}, {"frequency_cm-1": 203, "symmetry": "E (⊥ c)", "relative_intensity": 0, "raman_active": true, "kinetic_energy": "Zn 93%"}, {"frequency_cm-1": 274, "symmetry": "B2 (∥ c)", "relative_intensity": 0, "raman_active": true, "kinetic_energy": "Ge 66%, Zn 17%"}, {"frequency_cm-1": 373, "symmetry": "B2 (∥ c)", "relative_intensity": 14, "raman_active": true, "kinetic_energy": "Zn 37%, Si 36%, N 27%"}, {"frequency_cm-1": 425, "symmetry": "E (⊥ c)", "relative_intensity": 36, "raman_active": true, "kinetic_energy": "N 37%, Ge 29%, Si 28%"}, {"frequency_cm-1": 533, "symmetry": "E (⊥ c)", "relative_intensity": 47, "raman_active": true, "kinetic_energy": "N 71%, Si 24%"}, {"frequency_cm-1": 569, "symmetry": "A2", "relative_intensity": null, "raman_active": false, "kinetic_energy": "N 100%"}, {"frequency_cm-1": 619, "symmetry": "E (⊥ c)", "relative_intensity": 18, "raman_active": true, "kinetic_energy": "N 94%", "motion": "stretches Ge–N"}, {"frequency_cm-1": 664, "symmetry": "B1", "relative_intensity": null, "raman_active": true, "kinetic_energy": "N 97%"}, {"frequency_cm-1": 667, "symmetry": "B2 (∥ c)", "relative_intensity": 47, "raman_active": true, "kinetic_energy": "N 75%, Si 16%", "motion": "stretches Ge–N"}, {"frequency_cm-1": 692, "symmetry": "A1", "relative_intensity": null, "raman_active": true, "kinetic_energy": "N 100%", "motion": "stretches Ge–N"}, {"frequency_cm-1": 755, "symmetry": "E (⊥ c)", "relative_intensity": 100, "raman_active": true, "kinetic_energy": "N 69%, Si 30%", "motion": "stretches Si–N"}, {"frequency_cm-1": 779, "symmetry": "A1", "relative_intensity": null, "raman_active": true, "kinetic_energy": "N 100%", "motion": "stretches Si–N"}, {"frequency_cm-1": 788, "symmetry": "B2 (∥ c)", "relative_intensity": 21, "raman_active": true, "kinetic_energy": "N 75%, Si 25%", "motion": "stretches Si–N"}]}, "ground_state": {"method": "r²SCAN", "program": "dft", "energy_above_hull_meV_per_atom": 73, "magnetic_order": "none"}, "notes_on_the_results": {"notes": ["The Born charges, as means over directions and each element's atoms, are 1.92 for Zn, 3.25 for Ge, 3.14 for Si and −2.56 for N.", "The remaining notes are on the crystal's structure and ground state.", "Another structure of this formula, one from the Materials Project in space group P2_1, lies 67 meV per atom below the crystal."]}, "run_times": {"this_property": ["r²SCAN DFPT Γ-point phonons, permittivity and Born charges with their ground state (8 atoms, 200 k-points, further k-points of its own for the field's response): 21 s on 16 vCPUs (Intel Xeon)."]}}